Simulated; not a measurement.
{"material": "amorphous Al₉₀Sc₁₀ oxynitride with 27% N", "nominal_atomic_percent": {"Al": 38.77, "N": 15.37, "O": 41.56, "Sc": 4.31}, "how_its_cells_were_made": "The learned potential PET-MAD-S 1.6 cooled 6 melts of about 101 atoms (starting temperature 3400 to 4100 K) at 75 to 90 K/ps, with its pressure corrected to DFT's, to 45% of their starting temperature, and then to 300 K in a few ps. VASP, in r²SCAN+rVV10 without spin, then relaxed each glass's atoms and volume at 0 K. Springs kept the hot anions from pairing. So fast a quench leaves more disorder than a real glass has, and the composition may really crystallise or unmix.", "cell": "Number 3 of 6. One cell's values scatter about the glass's.", "atoms_in_the_cell": {"Al": 39, "N": 15, "O": 42, "Sc": 4}, "structure": {"method": "A learned potential's quench, last relaxed in r²SCAN+rVV10 by our DFT code.", "cubic_cell_side_angstrom": 10.261, "positions_angstrom": {"Al": [[1.91, 0.85, 5.82], [3.62, 9.55, 10.0], [9.76, 6.77, 10.0], [9.12, 9.76, 8.54], [8.39, 2.32, 1.13], [1.3, 1.52, 9.13], [6.71, 2.57, 5.34], [4.02, 7.08, 4.56], [3.63, 2.13, 3.84], [9.35, 5.01, 6.49], [4.08, 1.59, 1.09], [0.34, 4.33, 9.46], [0.97, 7.03, 7.86], [8.05, 9.82, 5.85], [8.01, 4.54, 9.35], [2.01, 9.23, 3.74], [7.79, 7.04, 7.56], [9.4, 7.87, 2.84], [2.51, 6.46, 0.07], [7.06, 9.47, 0.91], [1.22, 1.49, 1.5], [7.4, 1.93, 8.16], [0.15, 8.03, 5.36], [3.36, 4.46, 5.89], [4.6, 4.19, 9.11], [6.18, 5.52, 5.53], [4.83, 10.07, 5.12], [9.05, 4.83, 2.22], [6.57, 6.71, 2.71], [4.55, 1.84, 7.15], [6.37, 1.01, 3.02], [9.89, 2.01, 6.43], [5.59, 6.18, 0.32], [4.37, 6.9, 7.92], [1.69, 5.96, 3.23], [2.53, 3.75, 1.06], [3.0, 8.94, 6.85], [4.77, 8.88, 2.18], [6.02, 3.83, 2.69]], "N": [[2.48, 2.51, 2.42], [6.06, 7.78, 1.3], [0.99, 10.04, 2.42], [4.94, 10.17, 0.88], [1.06, 5.96, 9.32], [8.65, 0.89, 7.21], [2.91, 5.62, 4.55], [2.48, 0.68, 0.03], [1.55, 9.23, 5.71], [9.88, 2.22, 2.2], [5.11, 2.27, 2.68], [9.02, 8.94, 4.53], [4.08, 5.95, 9.51], [1.25, 3.02, 10.18], [10.17, 6.61, 6.49]], "O": [[0.83, 7.5, 3.69], [0.0, 7.39, 1.27], [4.15, 8.92, 8.43], [6.95, 3.13, 6.95], [5.73, 1.25, 8.32], [3.44, 0.5, 6.82], [4.07, 3.22, 0.22], [7.4, 0.93, 1.61], [7.67, 5.73, 6.38], [4.23, 8.44, 5.69], [2.67, 2.9, 5.2], [4.69, 5.64, 6.5], [9.38, 4.21, 8.14], [3.19, 0.42, 4.27], [7.68, 3.68, 2.1], [9.28, 4.88, 0.44], [2.65, 8.18, 0.36], [5.63, 9.76, 3.52], [6.28, 4.77, 9.56], [2.41, 5.48, 1.57], [7.96, 2.7, 9.69], [8.24, 8.69, 7.27], [3.45, 8.15, 3.17], [5.63, 5.35, 1.95], [0.02, 8.3, 8.92], [8.29, 6.35, 2.83], [10.17, 0.48, 9.67], [7.58, 9.65, 9.51], [5.8, 6.76, 4.29], [6.08, 7.37, 7.92], [9.71, 3.57, 5.58], [8.27, 6.41, 9.12], [7.57, 1.38, 4.33], [2.65, 7.28, 7.45], [0.37, 1.32, 4.92], [1.15, 1.69, 7.35], [8.51, 9.09, 1.91], [5.08, 1.79, 5.39], [6.3, 9.89, 6.11], [6.3, 4.1, 4.47], [0.28, 4.88, 3.13], [3.94, 3.47, 7.56]], "Sc": [[0.85, 9.2, 0.56], [6.15, 9.43, 8.06], [0.72, 3.02, 3.82], [9.34, 0.37, 3.19]]}}, "density": {"method": "The volume that VASP's r²SCAN+rVV10 gave after the learned potential's quench.", "known_error": "It was 4% from the measured density (root mean square) in 45 oxide glasses and dense films.", "g_per_cm3": 3.25}, "thermal_conductivity": {"method": "Calculated by the harmonic theory of Allen and Feldman, in r²SCAN+rVV10 without spin, by our plane-wave PAW DFT code. That relaxed the cell's atoms again at its volume, to 0.003 eV/Å, and found its force constants by perturbation theory, at 500 eV and Γ. They were interpolated to 4×4×4 wavevectors, with the long-ranged forces of the Born charges. A mode's diffusivity sums its couplings to the others by the heat flux, and we gave that sum's delta function a Gaussian's standard deviation of 1.5 meV, which is four spacings of the lower half of the modes. The modes have Bose–Einstein statistics, and the structure is frozen at every temperature. Anharmonicity, the long free paths of sound waves, any electrons' heat and a film's interfaces are left out.", "known_error": "It usually reads low, and it failed its check on films. For about 55 bulk oxide glasses at room temperature, it gave a median 0.8 of the measured value, and 0.65 to 1.1 for eight in ten. About a quarter of those were measured as diffusivities, which we multiplied by our own heat capacities. For 19 oxide and nitride films the median was 0.8 too, but that range was 0.5 to 1.6, and it predicted the changes between one laboratory's films no better than assuming none. In–Zn and In–Ga–Zn oxides read 0.45 to 0.75, and no oxide of Hf or Zr could be checked. Other temperatures are nearly unchecked, and the cold values can be much lower still, as Si₃N₄'s was at 100 K.", "at_300_k_w_per_m_k": 1.49, "along_x_y_and_z_at_300_k_w_per_m_k": [1.43, 1.59, 1.45], "by_temperature_w_per_m_k": {"100 K": 0.544, "150 K": 0.887, "200 K": 1.15, "250 K": 1.35, "300 K": 1.49, "400 K": 1.67, "500 K": 1.78, "600 K": 1.84}}, "dielectric_response": {"method": "Perturbation theory in r²SCAN+rVV10 by our DFT code, on a shifted 2×2×2 mesh, with the ions' part from the harmonic modes at Γ. One soft mode can dominate that part in a cell.", "known_error": "These weren't themselves checked against measurements. In 356 oxide cells both constants were a median 2% above those of a method in VASP, whose static constant erred by about 25% against measured oxides. That one was 1.6 to 1.8 times too high for five of nine films with much La or Zr, and only 0.4 to 0.6 of the four highest measured constants, those of Nb₂O₅, SrTa₂O₆, LaLuO₃ and a bismuth borate.", "electronic_dielectric_constant": 3.45, "static_dielectric_constant": 10.5, "mean_born_charges_e": {"Al": 2.74, "N": -2.31, "O": -2.04, "Sc": 3.39}}, "run_times": ["r²SCAN+rVV10 relaxation, perturbation theory with a field and Allen–Feldman sums in our DFT code (100 atoms): 334 s on 16 vCPUs (AMD EPYC)."]}